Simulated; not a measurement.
{"formula": "RbVO3", "space_group": "Pbcm", "property": "refractive index and optical absorption", "method": {"name": "r²SCAN by independent particles, moved to HSE06's gap, without excitons, local fields, phonons or spin–orbit coupling", "program": "dft", "known_error": "In our tests on 54 crystals with direct gaps over 1.2 eV, it missed the refractive index measured below the gap by 3% on average, while Abbe numbers were about a quarter too high, and absorption near the edge was often only half the measured."}, "notes": ["The onsets share the error of HSE06's gap. In our tests on 35 oxides of early transition metals to which it gave over 4 eV, HSE06's gap was always wider than the measured one, mostly an edge of absorption, by 1.0 eV on average.", "Coordinates of k are in the reciprocal axes of the conventional cell.", "The remaining notes are on the crystal's structure and ground state.", "In a chromate or an alkali metal's vanadate, the gap in r²SCAN can be too wide, as four were by 15 to 23% in our tests."], "caution": "The crystal's structure or ground state is in some doubt; see the notes after the results.", "structure": {"cell": {"a": 5.303, "b": 11.381, "c": 5.702}, "sites": [["Rb", "4d", 0.068, 0.1009, 0.25], ["V", "4d", 0.4666, 0.8346, 0.25], ["O", "4c", 0.4318, 0.25, 0], ["O", "4d", 0.1579, 0.8497, 0.25], ["O", "4d", 0.3975, 0.4633, 0.25]], "relaxed_in": "r²SCAN", "starting_structure": "a measured one from the Crystallography Open Database"}, "values": {"refractive_index_at_long_wavelengths": 1.84, "electronic_permittivity": 3.38, "refractive_index_at_589_nm": 1.88, "refractive_index_at_589_nm_by_polarisation": {"along a": 1.93, "along b": 1.93, "along c": 1.79}, "birefringence_at_long_wavelengths": 0.142, "birefringence_at_589_nm": 0.146, "abbe_number": 26, "onset_of_direct_absorption_at_1_per_μm_eV": 4.74, "onset_above_band_gap_eV": 0.06, "onset_of_direct_absorption_at_10_per_μm_eV": 4.86, "direct_absorption_at_589_nm_per_μm": 0, "efficiency_of_an_ideal_solar_cell_0.5_μm_thick_by_direct_absorption_percent": 0.0}, "ground_state": {"method": "r²SCAN", "program": "dft", "energy_above_hull_meV_per_atom": 0, "magnetic_order": "none"}, "notes_on_the_results": {"notes": ["Every transition is moved up by 1.24 eV, which makes the least direct gap 4.72 eV, as in HSE06. The band gap in HSE06 is 4.68 eV, and without phonons nothing is absorbed between the two.", "The transition across r²SCAN's least direct gap, at the zone-boundary point k = (0.5, 0, 0), is weak: its Kane energy 2|p|²/m is 0.27 eV, as a mean over polarisations (0.00 along a, 0.80 along b and 0.00 along c). The first transition at that point whose mean Kane energy is 1 eV or more lies 1.17 eV higher.", "The polarisations' onsets lie close together: their spread, from where one reaches 1 per μm to where all do, is 0.08 eV.", "Up to 12 eV, the mean ε₂, smoothed, has 7 peaks, of which the lowest in energy and the most prominent are 2.0 at 5.0 eV, 4.9 at 5.9 eV, 3.9 at 6.8 eV and 5.4 at 9.3 eV.", "The remaining notes are on the crystal's structure and ground state.", "Learned potentials relaxed some other structures of this formula and put them higher, and DFT didn't calculate them, so one may still be lower."]}, "run_times": {"this_property": ["HSE06 single point with band energies (20 atoms, 18 k-points, bands at 9 k-points): 28 s on 16 vCPUs (AMD EPYC).", "r²SCAN single point with independent-particle optics, 2 runs (20 atoms, 48 k-points): 17 s (1 k-point for the optics, 55 empty bands) and 6.0 min (90 empty bands) on 4 vCPUs (AMD EPYC).", "Together these used 32 vCPU-minutes."]}}